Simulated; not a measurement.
{"formula": "Cu2HgGeTe2Se2", "space_group": "C2", "property": "point defect", "of": {"defect": "La on Hg's site"}, "method": {"name": "r²SCAN+rVV10 supercell at one k-point, searched from several starting structures in PBEsol, corrected for its size, and set against HSE06's band edges", "program": "VASP 6.6.1, with our DFT code for the band edges and the permittivity, and pydefect 0.10.1 for the correction", "known_error": "Twenty donors' levels were 0.15 eV from measured ones on average, but the seven deeper than 0.1 eV were 0.4 off and the worst 1.4; formation energies were 0.5 eV off for Schottky and Frenkel pairs, nearly all in halides, and a like calculation of neutral oxygen vacancies was 0.8 eV off; those tests had no host whose gap r²SCAN closes."}, "notes": ["Charges from +1 to −1 were calculated, in a supercell of 48 atoms whose images lie 11.1 Å apart. There, at one mean-value k-point, away from Γ, VASP relaxed twelve defect structures with PBEsol, and then, with r²SCAN+rVV10, the best at each charge that the defect held. A relaxation stops, often at its first step in the second functional, once it is predicted to gain under 4 meV more in the first or 8 meV in the second, and that gain is counted. One that runs out of steps may have up to 50 meV left. The size correction (after Kumagai and Oba) uses a static permittivity of 16.2 to 19.0 by axis, from our DFT code's perturbation theory with r²SCAN. That functional gives this crystal next to no gap, so the permittivity is a rough one, from a coarse k-mesh that avoids the points of high symmetry.", "Where La has a partly filled d or f shell, its levels are less sure, since r²SCAN misplaces such a shell.", "The remaining notes are on the crystal's structure and ground state.", "r²SCAN+rVV10 puts Cu's and Ag's filled d levels too high, so such a compound's gap is typically 0.6 to 1.1 eV too narrow, and can close."], "caution": "Some of these results are doubtful; see the notes after them.", "values": {"host_band_gap_eV": 0.42, "stable_charges": [1, 0], "transition_levels": [{"charges": "+1/0", "above_valence_band_eV": 0.42, "below_conduction_band_eV": 0.0, "kind": "shallow donor"}], "formation_energy_with_fermi_level_at_valence_band_top_eV": {"+1": 1.6, "0": 2.02, "-1": 3.15}, "formation_energy_with_fermi_level_in_mid_gap_eV": 1.81, "growth_for_these_energies": {"favours_the_defect": "most", "chemical_potentials_from_elements_at_0_K_eV": {"La": -5.36, "Hg": -0.18}, "in_equilibrium_with": ["the phases into which the crystal would decompose, in its place", "elemental Ge", "solid GeTe from Alexandria", "solid HgTe from the Materials Project", "solid Cu₅Ge₂Se₇ (structure by analogy)", "solid Cu₃GeTe₄ (structure by analogy)", "solid La₃CuGeSe₇ from the Materials Project"]}}, "structure": {"cell": {"a": 12.838, "b": 5.965, "c": 5.95, "beta": 116.75}, "sites": [["Cu", "4c", 0.2498, 0, 0.2773], ["Hg", "2a", 0, 0.5035, 0], ["Ge", "2b", 0, 0.0315, 0.5], ["Te", "4c", 0.1416, 0.7773, 0.8699], ["Se", "4c", 0.134, 0.2424, 0.3976]], "relaxed_in": "r²SCAN+rVV10", "starting_structure": "a calculated one from the Open Quantum Materials Database"}, "ground_state": {"method": "r²SCAN+rVV10", "program": "our DFT code", "energy_above_hull_meV_per_atom": 20, "magnetic_order": "none"}, "notes_on_the_results": {"notes": ["Aligned by the mean electrostatic potential, HSE06's valence-band top lies 0.41 eV below r²SCAN+rVV10's, and its conduction-band bottom 0.01 eV above r²SCAN+rVV10's, whose gap is 0.01 eV with the supercell's settings. Since its bands meet or nearly do, r²SCAN+rVV10's edges needn't be the same states as HSE06's, so whatever rests on them is rough. Spin–orbit coupling is left out, and may narrow that gap by up to a few tenths of an eV. Unless it is said below, a deep level stays put while those edges move, so its depth changes by that edge's shift.", "The level (+1/0) is shallow: no deeper state of its electron was found by a search that began in PBEsol, and a hydrogen-like model with a calculated band mass of 0.095 free-electron masses binds it by under 0.01 eV. No negative state was found to be stable in the gap (though the crossing (+1/−1) lies only 0.35 eV inside the conduction band).", "At a charge of +1, it has 2 Se at 2.84 to 2.91 Å, 3 Te at 3.06 to 3.52 Å, 2 Cu at 3.20 to 3.31 Å and 1 Ge at 3.43 Å, where Hg had 2 Se at 2.71 Å and 2 Te at 2.80 Å, and lies 1.2 Å off the site.", "At a charge of −1 it or the atoms near it can rearrange, but the best such structure that was found misses being stable by 0.71 eV where it comes nearest: it has 2 Se at 2.75 to 2.91 Å, 1 Ge at 3.00 Å, 2 Te at 3.13 to 3.39 Å and 1 Cu at 3.35 Å, where Hg had 2 Se at 2.71 Å and 2 Te at 2.80 Å, and lies 1.1 Å off the site, and one Se atom has moved 0.7 Å off its site.", "These energies put the crystal 20 meV per atom above its competing phases of other formulas, which is within the functional's error, so it is taken as level with them, which narrows the chemical potentials' range or fixes them.", "With so narrow a gap in r²SCAN the bands are far from parabolic, so the band mass is rough, and so is a shallow level's depth. Only the nearest neighbours are listed, so longer bonds may be left out."]}, "run_times": {"this_property": ["Our DFT code, r²SCAN single point (8 atoms, 48 k-points): 11 s on 4 vCPUs (AMD EPYC).", "Our DFT code, r²SCAN single point (8 atoms, 432 k-points): 17 s on 16 vCPUs (AMD EPYC).", "Our DFT code, r²SCAN single point with band energies (8 atoms, 216 k-points, bands at 282 k-points): 35 s on 16 vCPUs (AMD EPYC).", "Our DFT code, r²SCAN single point with band energies, 3 runs (8 atoms): from 13 s (5×5×5 k-mesh, bands at 4 k-points) to 29 s (216 k-points, bands at 15 k-points) on 4 vCPUs (AMD EPYC), summing to 69 s.", "Our DFT code, HSE06 single point with band energies, 2 runs (8 atoms, 75 k-points): 2.3 min (bands at 2 k-points) and 2.4 min (bands at 5 k-points) on 16 vCPUs (AMD EPYC).", "Our DFT code, HSE06 single point (8 atoms, 75 k-points): 1.8 min on 16 vCPUs (AMD EPYC).", "Our DFT code, r²SCAN DFPT permittivity and Born charges with their ground state (8 atoms, 42 k-points): 3.1 min on 16 vCPUs (AMD EPYC).", "Our DFT code, r²SCAN DFPT Γ-point phonons with their ground state (8 atoms, 42 k-points): 14 min on 16 vCPUs (AMD EPYC).", "pydefect, finite-size charge corrections, 10 runs: 2 to 6 s each on 4 vCPUs (Intel Xeon), summing to 31 s.", "Its runs, timed or not, include those on the perfect crystal, and any on an element, but not those behind its hull of competing phases."]}}